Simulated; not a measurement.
{"formula": "AlSnSbO6", "space_group": "P-31c", "property": "Mössbauer parameters", "of": {"nucleus": "121Sb"}, "method": {"name": "r²SCAN", "program": "dft", "known_error": "In our tests its isomer shifts missed 16 measured ones by 0.5 mm/s on average, and its quadrupole couplings missed 83 measured ones of various elements, three of them Sb's, by 10% in the median."}, "notes": ["The parameters are for atoms at rest. Velocities are for the γ ray of 37.13 keV. The coupling is eQVzz, for the ground level's tabulated quadrupole moment Q of −543 mb (Stone, IAEA, INDC(NDS)-0833, 2021).", "The isomer shift is against InSb, from the density at the nucleus by a straight line that is fitted to the measured shifts of 16 sites. In our tests that line put InSb itself at +0.47 mm/s, and not at zero. How well it ranks similar crystals hasn't been tested.", "Spin–orbit coupling is left out, which can move the gradients at and beside Sn and Sb. In our tests it moved some heavy elements' by next to nothing, and Bi's in Bi₂Se₃ by over half.", "The remaining notes are on the crystal's structure and ground state.", "The gap in r²SCAN is typically 20 to 30% too narrow, by our tests."], "structure": {"cell": {"a": 4.997, "c": 8.867}, "sites": [["Al", "2c", "1/3", "2/3", 0.25], ["Sn", "2b", 0, 0, 0], ["Sb", "2d", "2/3", "1/3", 0.25], ["O", "12i", 0.0113, 0.3521, 0.1323]], "relaxed_in": "r²SCAN", "starting_structure": "a calculated one from the Alexandria database"}, "values": {"sites": {"Sb": {"isomer_shift_mm_per_s": 8.4, "quadrupole_coupling_mm_per_s": -1.86, "Vzz_1e21_V_per_m2": 4.24, "asymmetry": 0, "Vzz_axis": "along c"}}}, "ground_state": {"method": "r²SCAN", "program": "dft", "energy_above_hull_meV_per_atom": 42, "magnetic_order": "none"}, "notes_on_the_results": {"notes": ["By Löwdin's projections, Sb's valence shell holds 0.95 s and 1.74 p electrons, of which the p orbital along the axis of Vzz holds 0.58 electrons, and the two across it 0.58 each on average. These counts move charge from anions to cations, so they compare only between sites with like neighbours, and to about 0.03 electron. In our tests an imbalance of under 0.2 electron followed the gradient poorly. In a few test crystals an s electron was worth about −19 mm/s of shift, and a p electron +1."]}, "run_times": {"this_property": ["r²SCAN single point with electric field gradients (18 atoms, 320 k-points): 11 s on 4 vCPUs (AMD EPYC).", "r²SCAN single point (18 atoms, 320 k-points): 15 s on 4 vCPUs (AMD EPYC).", "Together these used 1.7 vCPU-minutes."]}}